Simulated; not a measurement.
{"formula": "Cs2LiAlBi2", "space_group": "Ibam", "property": "band gap", "method": {"name": "HSE06, without phonons or spin–orbit coupling, but for the values that name the coupling", "program": "dft", "known_error": "In our tests on 56 compounds of Tl, Pb or Bi, HSE06 without spin–orbit coupling missed the measured gap by 0.5 eV on average, and was usually too wide."}, "notes": ["The change that spin–orbit coupling makes to the gap is from HSE06 made self-consistent with it.", "The gap with the coupling is the one to compare with measurement.", "In our tests on 16 gaps under 4 eV, HSE06 with the coupling was 0.2 eV narrower than measured on average, and it can be 1 eV narrower in an ionic crystal.", "Coordinates of k are in the reciprocal axes of the conventional cell."], "structure": {"cell": {"a": 7.089, "b": 17.36, "c": 7.034}, "sites": [["Cs", "8j", 0.2318, 0.1724, 0], ["Li", "4a", 0, 0, 0.25], ["Al", "4b", 0.5, 0, 0.25], ["Bi", "8j", 0.2265, 0.4128, 0]], "relaxed_in": "r²SCAN+rVV10", "starting_structure": "a calculated one from the Alexandria database"}, "values": {"band_gap_eV": 1.3, "gap_type": "indirect", "valence_top_at": "zone-boundary point k = (0, 1, 0)", "conduction_bottom_at": "Γ", "least_direct_gap_eV": 1.38, "least_direct_gap_at": "Γ", "band_gap_with_spin_orbit_eV": 0.68, "least_direct_gap_with_spin_orbit_eV": 0.78}, "ground_state": {"method": "r²SCAN+rVV10", "program": "dft", "energy_above_hull_meV_per_atom": 0, "band_gap_eV": 1.15, "band_gap_with_spin_orbit_eV": 0.59, "magnetic_order": "none"}, "run_times": {"this_property": ["HSE06 single point with band energies, 2 runs (12 atoms): 7 s (9 k-points, bands at 1 k-point) and 23 s (32 k-points, bands at 7 k-points) on 16 vCPUs.", "HSE06+SOC single point with band energies (12 atoms, 9 k-points, bands at 1 k-point): 40 s on 16 vCPUs (AMD EPYC).", "Together these used 19 vCPU-minutes."]}}